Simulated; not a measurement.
{"formula": "Sc5TiIn2", "space_group": "Amm2", "property": "electric field gradients and quadrupole couplings", "method": {"name": "r²SCAN", "program": "dft", "known_error": "In our tests on 74 crystals, none a known magnet or with a U, 83 quadrupole couplings lay typically 10% from the measured ones, but small ones can be far off, and in four salts with nearly degenerate d orbitals Fe's Mössbauer splittings were mostly 1.6 to 3 times too large."}, "notes": ["The gradients are for atoms at rest. Vzz is the tensor's principal value of largest size. A coupling is the size of eQVzz/h, for the isotope's tabulated quadrupole moment Q (Stone, IAEA, INDC(NDS)-0833, 2021). A site's number counts its element's sites in the structure's order.", "Spin–orbit coupling is left out, which can move the gradients at and beside In. In our tests it moved some heavy elements' by next to nothing, and Bi's in Bi₂Se₃ by over half.", "The gradients are those of the magnetic state, whose order, uneven filling of the orbitals or slight distortion can give a site a gradient or an asymmetry that the structure's symmetry forbids. Where it makes a site's atoms differ, the largest is given. An NQR line leaves out the hyperfine field of that order, which would split it.", "The remaining notes are on the crystal's structure and ground state.", "r²SCAN can give a metal moments that are too large, or that the real one lacks, and can choose the wrong order."], "caution": "Some of these results are doubtful; see the notes after them.", "values": {"sites": {"Sc1": {"Vzz_1e21_V_per_m2": -1.35, "asymmetry": 0.33, "isotope": "45Sc", "quadrupole_coupling_size_MHz": 7.18, "highest_NQR_line_MHz": 1.52}, "Sc2": {"Vzz_1e21_V_per_m2": 0.72, "asymmetry": 0.14, "isotope": "45Sc", "quadrupole_coupling_size_MHz": 3.83, "highest_NQR_line_MHz": 0.819}, "Sc3": {"Vzz_1e21_V_per_m2": -1.22, "asymmetry": 0.87, "isotope": "45Sc", "quadrupole_coupling_size_MHz": 6.48, "highest_NQR_line_MHz": 1.28}, "Ti": {"Vzz_1e21_V_per_m2": 0.87, "asymmetry": 0.31, "isotope": "49Ti", "quadrupole_coupling_size_MHz": 5.19, "highest_NQR_line_MHz": 1.1}, "In1": {"Vzz_1e21_V_per_m2": -0.23, "asymmetry": 0.58, "Vzz_axis": "along c", "isotope": "115In", "quadrupole_coupling_size_MHz": 4.35, "highest_NQR_line_MHz": 0.705}, "In2": {"Vzz_1e21_V_per_m2": -1.58, "asymmetry": 0.29, "Vzz_axis": "along c", "isotope": "115In", "quadrupole_coupling_size_MHz": 29.5, "highest_NQR_line_MHz": 4.88}}}, "structure": {"cell": {"a": 5.129, "b": 6.414, "c": 10.872}, "sites": [["Sc", "2a", 0, 0, 0], ["Sc", "4d", 0, 0.2507, 0.2546], ["Sc", "4e", 0.5, 0.2444, 0.5777], ["Ti", "2b", 0.5, 0, 0.3263], ["In", "2a", 0, 0, 0.5001], ["In", "2b", 0.5, 0, 0.8315]], "relaxed_in": "r²SCAN", "starting_structure": "a calculated one from the Open Quantum Materials Database"}, "ground_state": {"method": "r²SCAN", "program": "dft", "energy_above_hull_meV_per_atom": 17, "magnetic_order": "ferromagnetic"}, "notes_on_the_results": {"notes": ["By Löwdin's projections, In1's p orbital along the axis of Vzz holds 1.02 electrons, and the two across it 1.03 each on average; In2's p orbital along the axis of Vzz holds 1.02 electrons, and the two across it 1.02 each on average. These counts move charge from anions to cations, so they compare only between sites with like neighbours, and to about 0.03 electron. In our tests an imbalance of under 0.2 electron followed the gradient poorly.", "At Sc1, Sc2, Sc3 and Ti, a coarser mesh of k-points may change the gradient by up to a quarter, or by 0.04 × 10²¹ V/m² where it is small.", "Where the asymmetry is near 1, Vzz's sign and axis say little."]}, "run_times": {"this_property": ["r²SCAN single point with electric field gradients, 2 runs (8 atoms, spin-polarised): 67 s (1,100 k-points) and 1.8 min (2,304 k-points) on 16 vCPUs (AMD EPYC).", "r²SCAN single point (8 atoms, 504 k-points, spin-polarised): 40 s on 16 vCPUs (AMD EPYC).", "Together these used 57 vCPU-minutes."]}}